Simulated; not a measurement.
{"formula": "CuInZrSe2S", "space_group": "Cmcm", "property": "Bader charges", "method": {"name": "r²SCAN, with Bader's analysis of the density", "program": "our DFT code", "known_error": "In our tests on over 100 crystals, our DFT code's and VASP's mean charges of an element differed by 0.01 e in the median, and by about 0.3 e at most, in perchlorates, where our DFT code's match a calculation with all the electrons."}, "notes": ["A Bader charge is not an oxidation state: in a salt it's usually smaller, and in an alloy it also counts how the atoms share the space.", "Our own script averages the atoms' charges, and gives any maximum of the density on a bond between two like atoms of a non-metal or metalloid to those atoms.", "The remaining notes are on the crystal's structure and ground state.", "r²SCAN puts Cu's and Ag's filled d levels too high, so such a compound's gap is typically 0.6 to 1.1 eV too narrow, and can close."], "structure": {"cell": {"a": 3.806, "b": 14.279, "c": 9.879}, "sites": [["Cu", "4c", 0, 0.4661, 0.25], ["In", "4c", 0, 0.7334, 0.25], ["Zr", "4a", 0, 0, 0], ["Se", "8f", 0, 0.3688, 0.0506], ["S", "4c", 0, 0.0593, 0.25]], "relaxed_in": "r²SCAN", "starting_structure": "a calculated one from the Open Quantum Materials Database"}, "values": {"mean_charges_e": {"Cu": 0.38, "In": 0.75, "Zr": 2.03, "Se": -1.01, "S": -1.13}, "mean_basin_volumes_Å3": {"Cu": 12.9, "In": 25.8, "Zr": 13.2, "Se": 29.6, "S": 23.2}}, "ground_state": {"method": "r²SCAN", "program": "our DFT code", "energy_above_hull_meV_per_atom": 48, "magnetic_order": "none"}, "run_times": {"this_property": ["Our DFT code, r²SCAN single point with Bader charges (12 atoms, 144 k-points): 27 s on 4 vCPUs (AMD EPYC)."]}}